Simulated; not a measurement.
{"formula": "Tl3IBr2", "space_group": "P-3m1", "property": "relaxed structure and formation energy", "method": {"name": "r²SCAN+rVV10", "program": "our DFT code"}, "notes": ["A learned potential took the relaxation's first steps, and DFT finished it. No distortion of lower symmetry was looked for, except any that an order of spins or orbitals brings, so the crystal may be unstable against one.", "The values with spin–orbit coupling rest on a further run, with no atom moved. All the others leave it out. In our tests on six compounds, our DFT code and VASP differed by 0.01 eV per atom on average in the coupling's effect on the formation energy.", "The hull is built from a list of measured and predicted phases of these elements, in the same method. Most of those were relaxed by a learned potential and then loosely by DFT, which in a few left the potential's cell as it was.", "Without spin–orbit coupling, which lowers free atoms of Tl, Pb, Bi and Po, the cohesive energy is too high.", "A label such as Tl1 counts that element's sites, in the structure's order.", "The formation energy is relative to hcp Tl, solid I₂ and solid Br₂.", "Without spin–orbit coupling, the gap in r²SCAN+rVV10 of a halide of Tl or Pb is typically about 10% too narrow.", "With spin–orbit coupling a gap in r²SCAN+rVV10 is usually too narrow, so it needn't be nearer the real one than the gap without."], "values": {"formation_energy_eV_per_atom": -0.847, "energy_above_hull_meV_per_atom": 30, "cohesive_energy_eV_per_atom": 2.76, "band_gap_eV": 2.26, "gap_is_direct": true, "least_direct_gap_eV": 2.26, "density_g_per_cm3": 6.58, "volume_Å3_per_atom": 37.84, "magnetic_order": "none", "formation_energy_with_spin_orbit_eV_per_atom": -0.764, "band_gap_with_spin_orbit_eV": 1.96, "least_direct_gap_with_spin_orbit_eV": 1.96, "dimensions_of_bonding": 3, "is_polar": false, "nearest_neighbours_Å": {"Tl–Br": 3.3, "Tl–I": 3.47}, "neighbours": {"Tl1": "6 Br at 3.31 Å [TlBr₆ octahedron]", "Tl2": "3 Br at 3.30 Å and 3 I at 3.47 Å [TlBr₃I₃ octahedron]", "I": "6 Tl at 3.47 Å", "Br": "6 Tl (3 at 3.30 and 3 at 3.31 Å)"}, "lowest_mixture_of_other_formulas": [{"formula": "TlBr", "space_group": "Pm-3m", "share_of_atoms": 0.667, "formation_energy_eV_per_atom": -0.954, "structure_is_from": "the Materials Project"}, {"formula": "TlI", "space_group": "Cmcm", "share_of_atoms": 0.333, "formation_energy_eV_per_atom": -0.724, "structure_is_from": "the Materials Project"}], "energy_above_that_mixture_meV_per_atom": 30}, "structure": {"cell": {"a": 4.773, "c": 11.507}, "sites": [["Tl", "1a", 0, 0, 0], ["Tl", "2d", "1/3", "2/3", 0.3169], ["I", "1b", 0, 0, 0.5], ["Br", "2d", "1/3", "2/3", 0.8411]], "relaxed_in": "r²SCAN+rVV10", "before_relaxation": {"source": "a guess, made by putting other elements into another crystal's structure, and relaxing or resizing it with learned potentials", "space_group": "P-3m1", "cell": {"a": 4.801, "c": 11.797}, "sites": [["Tl", "1a", 0, 0, 0], ["Tl", "2d", "1/3", "2/3", 0.3183], ["I", "1b", 0, 0, 0.5], ["Br", "2d", "1/3", "2/3", 0.8411]]}}, "notes_on_the_results": {"notes": ["Through its 6 Br, Tl1 shares edges with 12 Tl, and corners with 6 Tl (Tl–Br–Tl 180°). Through its 3 I and 3 Br, Tl2 shares edges with 12 Tl, and corners with 6 Tl (Tl–Br/I–Tl 180°).", "Another structure of this formula, one from Alexandria in space group Immm, lies 6 meV per atom above the crystal.", "The relaxed crystal is itself among the listed phases, one built by analogy with a form of K₃IBr₂.", "No moments survive from a start with parallel spins.", "The band gap is direct, at A."], "on_the_method": {"known_error": "On compounds with a large volume per atom in our tests, it missed measured formation enthalpies by 0.06 eV per atom and volumes by 1.7% on average. Its competing phases and elements may have used any of our builds. Put on one zero, their energies agreed within 0.13 meV per atom in nine of ten, but about one magnetic run in fifty ended in another state."}}, "run_times": {"relaxation_and_ground_state": ["The learned potential PET-MAD, first guess at the structure, which DFT may not use (6 atoms): 9 s on 4 vCPUs (AMD EPYC).", "Our DFT code, r²SCAN+rVV10 single point, 2 runs (6 atoms): 5 s (36 k-points) and 17 s (50 k-points, spin-polarised) on 4 vCPUs (Intel Xeon).", "Our DFT code, r²SCAN+rVV10 relaxation (6 atoms, 50 k-points, 7 steps): 15 s on 4 vCPUs (Intel Xeon).", "Our DFT code, r²SCAN+rVV10 relaxation (6 atoms, 243 k-points, 3 steps): 8 s on 16 vCPUs (Intel Xeon).", "Our DFT code, r²SCAN+rVV10 single point with band energies, 2 runs (6 atoms, 50 k-points): 16 s (bands at 52 k-points) and 17 s (bands at 30 k-points) on 4 vCPUs (Intel Xeon).", "Our DFT code, r²SCAN+rVV10+SOC single point with band energies (6 atoms, 36 k-points, bands at 7 k-points): 11 s on 4 vCPUs (Intel Xeon).", "Our DFT code, r²SCAN+rVV10+SOC single point with band energies (6 atoms, 36 k-points, with a search for the band edges over many further k-points): 7 s on 16 vCPUs (Intel Xeon).", "Together these used 10 vCPU-minutes."]}}